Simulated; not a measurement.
{"formula": "Ho2Ni3B6", "space_group": "Cmmm", "property": "optical response and colour of a metal", "method": {"name": "r²SCAN", "program": "our DFT code", "known_error": "In our tests on 21 metals, its reflectance near 633 nm missed the measured one by 4 percentage points in the median, but by 19 to 28 in copper, TiN and AuAl₂, and in an earlier test by 38 in VN."}, "notes": ["The spectrum is that of independent particles, without local fields or spin–orbit coupling. The free electrons' damping isn't calculated, but taken as 0.1 eV. The transitions between bands are smeared by 0.1 eV, and their lifetimes, which would smooth peaks and dips, are left out.", "A reflectance is a flat surface's at normal incidence, and the colour is that of its mirror reflection in daylight. They and ε are means over polarisations. The film is free-standing and has that mean ε, and the sunlight is AM1.5G. The sphere is far smaller than the wavelength, and a value for a range is a mean over photon energy.", "These are the figures of the magnetic order that is given, and can change much with that order. The plasma energy and colour can be far off if the moments are false. The 4f electrons of Ho are held in the core, so every transition from or to them is missing.", "The lowest plasmon is taken as the first energy at which ε₁ rises through zero with an ε₂ under 2, or under 5 if that zero is sharp. The strongest peak of energy loss can lie far higher. Over 8 eV ε₁ often grazes zero, so the plasmon can be many eV wide, and another zero could have counted. Its energy hasn't been tested against measurement.", "The remaining notes are on the crystal's structure and ground state.", "Ho is calculated as trivalent, with its 4f electrons held in the core, so their moment and levels are left out. Its PAW file is pslibrary's, regenerated with an added f projector that was set by agreement with VASP."], "caution": "The crystal's structure or ground state is in some doubt; see the notes after the results.", "values": {"unscreened_plasma_energy_of_free_electrons_eV": 3.33, "least_unscreened_plasma_energy_over_polarisations_eV": 2.78, "polarisation_of_plasmon_and_onset": "along c", "lowest_plasmon_eV": 18.71, "interband_onset_eV": null, "reflectance_percent": {"450 nm": 48, "550 nm": 51, "633 nm": 58, "650 nm": 59}, "permittivity_at_633_nm": {"ε1": -5.2, "ε2": 19}, "interband_ε2": {"0.5 eV": 49, "0.75 eV": 36, "1 eV": 35, "1.25 eV": 35, "1.5 eV": 30, "2 eV": 17, "3 eV": 12, "5 eV": 6.2}, "plasmonic_quality_−ε1/ε2_at_633_nm": 0.28, "colour_CIELAB": {"L*": 78, "a*": 4, "b*": 5, "C*": 6}, "sunlight_absorbed_by_an_opaque_piece_percent": 43, "daylight_through_a_10_nm_film_percent": 29, "width_of_hyperbolic_range_eV": 0.0, "absorption_of_a_small_sphere_in_water_um2_per_um3": {"400 to 700 nm": 19, "700 to 1350 nm": 4.6}, "mean_interband_ε2_from_800_to_2500_nm": 36}, "structure": {"cell": {"a": 7.673, "b": 8.605, "c": 3.444}, "sites": [["Ho", "4i", 0, 0.2248, 0], ["Ni", "2c", 0.5, 0, 0.5], ["Ni", "4g", 0.2735, 0, 0], ["B", "4h", 0.113, 0, 0.5], ["B", "8q", 0.2341, 0.3507, 0.5]], "relaxed_in": "r²SCAN", "starting_structure": "a calculated one from the Materials Project"}, "ground_state": {"method": "r²SCAN", "program": "our DFT code", "energy_above_hull_meV_per_atom": 0, "magnetic_order_without_4f_moments": "ferromagnetic"}, "notes_on_the_results": {"notes": ["The free electrons' plasma energy is 3.33 eV (2.8 along a, 3.5 along b and 3.6 along c). The plasmon is given for light polarised along c, where the crystal conducts best. That polarisation's ε₁ first rises through zero at 0.69 eV, but with an ε₂ of 29 that is too damped to count as a plasmon. The lowest zero that is sharp, or has little loss, is the plasmon at 18.71 eV.", "For light polarised along c, the ε₂ of the transitions between bands is already over 1 at 0.3 eV, the lowest energy that is looked at, so no onset is given. A clear window, in which it stays under 1 just above the plasmon, is looked for only where the plasmon lies under 5 eV.", "At 633 nm, depending on the polarisation, it reflects 60% along a, 59% along b and 57% along c, a contrast of 3 points.", "The absorption of a small sphere of it in water has no strong, clear peak between 0.5 and 5 eV, but rises to 51 μm² per μm³ by 5 eV. The sphere's plasmon needs ε₁ near −3.5 and a small ε₂.", "From 0.42 eV to 1.50 eV, ε₁ is negative for one polarisation and positive for another, and that is the widest of several such stretches. But to count as hyperbolic it has to be larger in size than ε₂ in both, and no such range is 0.05 eV wide. Within that stretch it comes nearest at 1.29 eV, where ε is 9.3 + 38i along a, −7.5 + 31i along b and 1.2 + 35i along c.", "The remaining notes are on the crystal's structure and ground state.", "DFT often gives a metal weak moments, outside its 4f shells, that the real one lacks, so this one's may not be real."]}, "run_times": {"this_property": ["Our DFT code, r²SCAN single point with independent-particle optics (11 atoms, 768 k-points, 64 empty bands, spin-polarised): 34 min on 16 vCPUs (AMD EPYC)."]}}